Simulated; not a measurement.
{"formula": "NaY3F10", "space_group": "Fm-3m", "property": "band gap", "method": {"name": "HSE06, without phonons or spin–orbit coupling, but for the values that name the coupling", "program": "dft"}, "values": {"band_gap_eV": 8.7, "gap_type": "direct", "valence_top_at": "Γ", "conduction_bottom_at": "Γ", "least_direct_gap_eV": 8.7, "band_gap_with_spin_orbit_eV": 8.7}, "structure": {"cell": {"a": 11.485}, "sites": [["Na", "8c", 0.25, 0.25, 0.25], ["Y", "24e", 0.2597, 0, 0], ["F", "32f", 0.386, 0.386, 0.386], ["F", "48h", 0, 0.1662, 0.1662]], "relaxed_in": "r²SCAN", "starting_structure": "a guess, made by putting other elements into another crystal's structure, and relaxing or resizing it with learned potentials"}, "ground_state": {"method": "r²SCAN", "program": "dft", "energy_above_hull_meV_per_atom": 44, "band_gap_eV": 7.25, "magnetic_order": "none"}, "notes_on_the_results": {"notes": ["Spin–orbit coupling doesn't change the gap in r²SCAN on this structure, and so is taken not to change HSE06's."], "on_the_method": {"known_error": "In our tests on 19 halides to which it gave over 6 eV, HSE06 was 2 eV narrower than the measured gap on average."}}, "run_times": {"this_property": ["HSE06 single point with band energies (28 atoms, 16 k-points, bands at 2 k-points): 28 s on 16 vCPUs (Intel Xeon).", "r²SCAN+SOC single point with band energies (28 atoms, 3×3×3 k-mesh, with a search for the band edges over many further k-points): 13 s on 16 vCPUs (Intel Xeon).", "Together these used 11 vCPU-minutes.", "Of these, the runs added for a study of the band edges with spin–orbit coupling (methods run: r²SCAN+SOC) used 3.5 vCPU-minutes.", "A calculation may also rest on runs that weren't added for it."]}}